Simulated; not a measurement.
{"title": "On chlorinated monoclinic HfO₂(-111), with 9.2 Cl per nm², one Hf atom takes 4 I in exchange for the surface's halide", "sort": "ligand exchange", "process": "A model of a step in thermal atomic layer etching. Materials and reagents are varied systematically, so this pair needn't be a known or workable etch.", "surface": "chlorinated monoclinic HfO₂(-111), with 9.2 Cl per nm². The reacting atom is one of the top Hf atoms, chosen for its bonds to Cl. As prepared it has 4 O and 3 Cl as neighbours, of which no Cl is terminal. But the starting surface here is a rebuilt form that a search found, 0.76 eV below the prepared one in r²SCAN+rVV10, in which the Hf atom has already come out onto the surface, 3.2 Å from its site, and has 5 Cl and 1 O as neighbours. Some O and Cl have also changed sites.", "notation": "Each energy is that of its equation's right side less the left, so it's negative where energy is released. What isn't in square brackets is a gas.", "series": [{"series": "On surfaces of HfO₂ that end in a halide, a metal atom takes 4 I in exchange for the surface's halide", "what_changes": "the face or the site", "here": "chlorinated monoclinic HfO₂(-111), with 9.2 Cl per nm²"}, {"series": "On chlorinated monoclinic HfO₂(-111), with 9.2 Cl per nm², one Hf atom takes 4 of an anionic ligand in exchange for the surface's halide", "what_changes": "the ligand", "here": "I"}, {"series": "On chlorinated monoclinic HfO₂(-111), with 9.2 Cl per nm², one Hf atom takes one I after another", "what_changes": "their number", "here": 4}, {"series": "On chlorides, heavier halides and chlorinated surfaces, a metal atom takes as many I as its valence", "what_changes": "the surface", "here": "chlorinated monoclinic HfO₂(-111), with 9.2 Cl per nm²"}], "method": {"slab": "The slab was cut from the bulk crystal, with 3 trilayers, of which the lowest is held. Some of the top layer's O were each exchanged for two Cl, at places that were sought with the learned potential PET-MAD and ranked in r²SCAN+rVV10. Its back has the same ending, which is held too. For this record DFT relaxed all but the 42 held atoms of the slab's 120 (Hf₃₆O₆₀Cl₂₄), in a periodic cell of 11.87 by 12.09 Å at 114° (1.31 nm²) that is 30 Å high.", "dft": "Plane-wave PAW DFT in our DFT code, with a cutoff of 570 eV (around which the plane waves fade out), the Γ point alone, Gaussian smearing of 0.02 eV and a dipole correction. Each gas is one molecule in a box, at the same cutoff. Structures were converged on r²SCAN+rVV10's own forces, to 0.03 eV/Å unless a doubt says otherwise, by our optimiser, in which a learned potential only chooses the next point. Each energy is then a single point with a search for lower electronic states, magnetic ones included. The values in HSE06-D3(BJ), rev-vdW-DF2, RPBE and ωB97M-V are such single points on r²SCAN+rVV10's structures, and not those methods' own minima or saddles. RPBE has no dispersion term, so can put a state that dispersion binds, as it does a large adsorbed molecule, far too high.", "search": "Each changed surface was searched with the potential PET-MAD-S 1.6, learned from r²SCAN without spin, with D3(BJ) added, in 288 to 576 relaxations from random starts, short hot dynamics, ligands placed anew and hops of anions. Only forms in which every ligand is whole and bonded to the reacting atom, and no other metal atom has moved by over 1.6 Å, were counted. Those counts include a deeper search, from new starts and with more moves of anions, for the starting surface, the surface with 3 I on its Hf atom and 3 Cl fewer, the surface with 4 I on its Hf atom and 4 Cl fewer and the surface without its Hf atom and 4 Cl. The prepared surface stays the start unless DFT puts another form over 0.1 eV lower. The vacancy was also searched without the limit on moves, which gained 0.1 eV at most. More starts were then made from these states' forms and their relatives' (with other ligands, or more or fewer, on this slab or a like one), and most were first relaxed and ranked with a second learned potential. Such a start led DFT to the given form of [the starting surface], [the surface with 3 I on its Hf atom and 3 Cl fewer] and [the surface with 4 I on its Hf atom and 4 Cl fewer]. This record's counts and times leave out that ranking, and the starts that weren't kept. Molecules' shapes and spins were searched with the learned potential OrbMol-v2. DFT relaxed the lowest one or few of each, and its own lowest is given. A lower form may exist."}, "known_errors": ["This sort missed our check against the temperatures at which chlorosilanes and TiCl₄ begin to etch fluoride powders, which tests only an order. Over 17 cases, the energy of an atom's whole removal from one flat face in r²SCAN+rVV10 put 28 of 38 like pairs (74%) in the measured order, where the mark was 75% and chance gives 50%. Those cases rest on seven slabs, and no other ligand or sort of surface was tested.", "A search with twice the effort and another seed led DFT to a form of one of the changed surfaces over 0.1 eV lower in 11 of 46 repeated cases (by up to 1.33 eV). Those repeats were made without any deeper search. On halides, slabs with 1.5 to 2.1 times the atoms changed 12 cases' energies by 0.076 eV on average (2.1% of their mean size), and by at most 0.22. VASP, on the same structures and where it found the same total moments, changed 26 cases' energies by 0.035 eV on average (1.3% of their mean size), and by at most 0.18. A finer k-mesh changed 24 cases' energies by 0.007 eV on average (0.2% of their mean size), and by at most 0.08.", "With two or more ligands on the atom, one search alone can miss a far lower form. ", "Molecules and crystals passed our check of the changes between like cases, against measured or tabulated enthalpies, which include the vibrations that these energies lack. r²SCAN+rVV10's mean errors, with their shares of the enthalpies' mean size, were 0.17 eV (5%) for 19 sublimations of halides, 0.10 eV (9%) for 13 gaseous dimers and adducts, 0.31 eV (33%) for 9 gas reactions that each exchange two to four F for Cl (half of it from InF₃ alone) and 0.33 eV (35%) for 4 reactions that form gaseous acetylacetonates. In the first two groups its values mostly lie above the enthalpies. On r²SCAN+rVV10's structures the four shares were 4, 8, 50 and 52% in HSE06-D3(BJ); 11, 10, 39 and 46% in rev-vdW-DF2; 43, 42, 41 and 53% in RPBE; 4, 5, 35 and 24% in ωB97M-V.", "Energies are electronic ones, extrapolated to no smearing, with no zero-point, thermal or entropy terms and no spin–orbit coupling. They hold for this slab and coverage, and the slab's size wasn't varied for this case.", "These are differences between minima. No barrier was calculated, nor any decomposition of the ligands, and each gas is the one written molecule, though some would condense or form larger ones."], "doubts": ["Its Cl are crowded, as close as about 3 Å, so taking one off also releases strain."], "values": [{"quantity": "energy to take up the last ligand from its acid", "definition": "[the surface with 3 I on its Hf atom and 3 Cl fewer] + HI → [the surface with 4 I on its Hf atom and 4 Cl fewer] + HCl", "eV": {"r²SCAN+rVV10": 0.35, "HSE06-D3(BJ)": 0.15, "rev-vdW-DF2": 0.34, "ωB97M-V": 0.34}}, {"quantity": "energy for the atom to leave with its ligands", "definition": "[the surface with 4 I on its Hf atom and 4 Cl fewer] → [the surface without its Hf atom and 4 Cl] + HfI₄", "eV": {"r²SCAN+rVV10": 1.9, "HSE06-D3(BJ)": 2.59, "rev-vdW-DF2": 1.52, "ωB97M-V": 2.28}}, {"quantity": "energy for the atom to leave as its plain halide", "definition": "[the starting surface] → [the surface without its Hf atom and 4 Cl] + HfCl₄", "eV": {"r²SCAN+rVV10": 2.27, "HSE06-D3(BJ)": 2.53, "rev-vdW-DF2": 1.85, "RPBE": 0.02, "ωB97M-V": 2.51}, "agreement": "The 4 methods with dispersion agree on the sign, and span 0.68 eV, or 30% of r²SCAN+rVV10's value."}, {"quantity": "energy of the whole removal from this site", "definition": "[the starting surface] + 4 HI → [the surface without its Hf atom and 4 Cl] + HfI₄ + 4 HCl", "eV": {"r²SCAN+rVV10": 2.82, "HSE06-D3(BJ)": 2.86, "rev-vdW-DF2": 2.44, "RPBE": 0.6, "ωB97M-V": 3.12}, "agreement": "The 4 methods with dispersion agree on the sign, and span 0.68 eV, or 24% of r²SCAN+rVV10's value. RPBE, without dispersion, has the same sign as r²SCAN+rVV10."}], "notes": ["Around the vacancy, 1 of the surface's own O has changed site. That state's energy includes this, on which the methods can differ much."], "states": {"about": "All of these are r²SCAN+rVV10's, unless a key names another method. An atom's number is its place in the cell, and a bonded neighbour is any atom within about 1.3 times the sum of the covalent radii. A slab's gap and edges are those of the whole thin slab at its k-points, surface states and underside included, so they aren't the material's own. Where a molecule has no bound empty level, its LUMO is a state of its box. The dipole is the whole cell's, and is positive where its positive end is on top. Numbers differ from state to state. Positions are those of the reacting atom, its ligands and their bonded neighbours, or of the atoms around a vacancy, with the vacuum along +z.", "each": [{"state": "the starting surface", "formula": "Hf₃₆O₆₀Cl₂₄", "other_starts_relaxed_by_dft_lie_higher_by_eV": [0.72, 0.72, 0.75, 0.76], "bonded_neighbours_Å": {"Hf107": "O104 2.06, Cl109 2.29, Cl110 2.34, Cl120 2.50, Cl114 2.52, Cl116 2.86"}, "bonds_that_tie_it_to_the_surface_Å": {"Hf107": [2.06, 2.5, 2.52, 2.86]}, "bader_charges_e": {"Hf107": 2.5}, "gap_eV": {"r²SCAN+rVV10": 3.55, "HSE06-D3(BJ)": 4.51}, "band_edges_from_the_vacuum_eV": {"r²SCAN+rVV10": {"highest_filled": -7.9, "lowest_empty": -4.36}, "HSE06-D3(BJ)": {"highest_filled": -8.5, "lowest_empty": -4.0}}, "dipole_e_Å": -0.1, "positions_Å": "O104 6.71 9.08 15.71; Hf107 6.29 8.54 17.65; Cl109 7.94 8.76 19.23; Cl110 4.61 7.65 19.00; Cl114 7.03 6.25 16.92; Cl116 3.93 8.69 16.04; Cl120 5.54 10.93 17.63"}, {"state": "the surface with 3 I on its Hf atom and 3 Cl fewer", "formula": "Hf₃₆O₆₀I₃Cl₂₁", "other_starts_relaxed_by_dft_lie_higher_by_eV": [0.62, 0.67, 0.78, 1.83], "bonded_neighbours_Å": {"Hf107": "O104 2.06, Cl112 2.52, Cl114 2.88, I120 2.67, I118 2.73, I119 2.84"}, "bonds_that_tie_it_to_the_surface_Å": {"Hf107": [2.06, 2.52, 2.88]}, "ligands'_bonds_to_metal_atoms_Å": ["I: I118–Hf107 2.73", "I: I119–Hf101 3.11, I119–Hf107 2.84", "I: I120–Hf107 2.67"], "rise_from_its_starting_place_Å": 0.07, "bader_charges_e": {"Hf107": 2.26, "I118": -0.51, "I119": -0.54, "I120": -0.44, "sum over the ligands": -1.5}, "gap_eV": {"r²SCAN+rVV10": 2.54, "HSE06-D3(BJ)": 3.29}, "dipole_e_Å": -0.04}, {"state": "the surface with 4 I on its Hf atom and 4 Cl fewer", "formula": "Hf₃₆O₆₀I₄Cl₂₀", "other_starts_relaxed_by_dft_lie_higher_by_eV": [0.4, 0.45, 0.55, 2.61, 2.72, 2.73, 2.74], "bonded_neighbours_Å": {"Hf107": "O104 2.09, I119 2.68, I118 2.74, I117 2.80, I120 2.85, Cl113 2.91"}, "bonds_that_tie_it_to_the_surface_Å": {"Hf107": [2.09, 2.91]}, "ligands'_bonds_to_metal_atoms_Å": ["I: I117–Hf101 3.13, I117–Hf107 2.80", "I: I118–Hf107 2.74", "I: I119–Hf107 2.68", "I: I120–Hf89 2.96, I120–Hf107 2.85"], "rise_from_its_starting_place_Å": 0.2, "bader_charges_e": {"Hf107": 2.2, "I117": -0.52, "I118": -0.52, "I119": -0.46, "I120": -0.53, "sum over the ligands": -2.02}, "gap_eV": {"r²SCAN+rVV10": 2.49, "HSE06-D3(BJ)": 3.22}, "band_edges_from_the_vacuum_eV": {"r²SCAN+rVV10": {"highest_filled": -6.83, "lowest_empty": -4.34}, "HSE06-D3(BJ)": {"highest_filled": -7.22, "lowest_empty": -3.99}}, "dipole_e_Å": -0.09, "positions_Å": "Hf89 7.85 5.37 14.52; Hf101 5.30 10.72 14.99; O104 6.71 9.17 15.88; Hf107 6.25 8.67 17.85; Cl113 3.97 8.71 16.05; I117 5.35 11.31 18.06; I118 4.23 7.68 19.41; I119 8.11 8.90 19.78; I120 7.05 5.99 17.31"}, {"state": "HI", "formula": "HI", "bonded_neighbours_Å": {"H1": "I2 1.61"}, "bader_charges_e": {"H1": -0.06, "I2": 0.06}}, {"state": "HCl", "formula": "HCl", "bonded_neighbours_Å": {"H1": "Cl2 1.28"}, "bader_charges_e": {"H1": 0.29, "Cl2": -0.29}}, {"state": "the surface without its Hf atom and 4 Cl", "formula": "Hf₃₅O₆₀Cl₂₀", "other_starts_relaxed_by_dft_lie_higher_by_eV": [0.0, 0.34, 0.34, 0.5], "bonded_neighbours_Å": {"Cl115": "Hf94 2.48, Hf101 2.60", "O104": "Hf88 1.93, Hf101 1.98", "Hf101": "O104 1.98, O98 1.98, O77 2.00, O93 2.15, O87 2.29, Cl115 2.60", "Hf94": "O99 2.06, O85 2.11, O82 2.12, O93 2.16, O73 2.22, Cl115 2.48, Cl111 2.68", "Cl108": "Hf59 2.53, Hf89 2.55", "Cl109": "Hf95 2.54, Hf100 2.62", "Hf89": "O105 2.04, O80 2.05, O85 2.20, O83 2.25, O71 2.34, Cl114 2.38, Cl108 2.55", "Hf88": "O104 1.93, O84 2.08, O92 2.14, O79 2.20, O72 2.24, O87 2.26, Cl113 2.69"}, "gap_eV": {"r²SCAN+rVV10": 3.48, "HSE06-D3(BJ)": 4.45}, "dipole_e_Å": 0.34, "positions_Å": "Hf88 2.24 9.04 14.48; Hf89 7.80 5.41 14.71; Hf94 8.46 9.37 14.71; Hf101 5.12 10.62 14.81; O104 3.85 9.27 15.52; Cl108 5.81 6.82 13.96; Cl109 3.71 5.14 16.27; Cl115 6.57 9.03 16.29"}, {"state": "HfI₄", "formula": "HfI₄", "bonded_neighbours_Å": {"Hf1": "I3 2.66, I4 2.66, I2 2.66, I5 2.66"}, "bader_charges_e": {"Hf1": 2.0, "I2": -0.5, "I3": -0.5, "I4": -0.5, "I5": -0.5}, "homo_lumo_gap_eV": {"r²SCAN+rVV10": 3.94, "HSE06-D3(BJ)": 4.58}, "positions_Å": "Hf1 8.46 7.67 7.66; I2 9.87 6.03 6.10; I3 6.13 6.53 8.25; I4 9.81 8.14 9.90; I5 8.03 9.96 6.37"}, {"state": "HfCl₄", "formula": "HfCl₄", "bonded_neighbours_Å": {"Hf1": "Cl5 2.30, Cl4 2.30, Cl2 2.30, Cl3 2.30"}, "bader_charges_e": {"Hf1": 2.39, "Cl5": -0.6}}]}, "run_times": ["r²SCAN+rVV10 relaxation in our DFT code, with the learned potential PET-MAD choosing the steps, 30 runs (115 to 120 atoms): 49 to 335 s each on 16 vCPUs (AMD EPYC, AMD EPYC 9755, Intel Xeon).", "r²SCAN+rVV10 single point in our DFT code, with a search for lower electronic states, 30 runs (115 to 120 atoms): 109 to 397 s each on 16 vCPUs (AMD EPYC, AMD EPYC 9755, Intel Xeon).", "search for low forms with the learned potential PET-MAD and D3(BJ), 10 runs (115 to 120 atoms): 845 to 2,936 s each on 16 vCPUs (AMD EPYC, Intel Xeon).", "search for low forms with the learned potential PET-MAD and D3(BJ), 3 runs (115 to 120 atoms): 1,703 to 2,134 s each on 32 vCPUs (AMD EPYC, Intel Xeon).", "rev-vdW-DF2 single point in our DFT code, with a search for lower electronic states, 5 runs (115 to 120 atoms): 59 to 175 s each on 16 vCPUs (AMD EPYC, AMD EPYC 9755).", "RPBE single point in our DFT code, with a search for lower electronic states, 5 runs (115 to 120 atoms): 42 to 152 s each on 16 vCPUs (AMD EPYC, AMD EPYC 9755).", "HSE06-D3(BJ) single point in our DFT code, with a search for lower electronic states, 3 runs (120 atoms): 22 to 23 s each on one H100.", "ωB97M-V single point in our DFT code, with a search for lower electronic states, 3 runs (120 atoms): 57 to 77 s each on one H100.", "search for a molecule's low forms with the learned potential OrbMol-v2, 4 runs (2 to 5 atoms): 9 to 11 s each on 8 vCPUs (AMD EPYC, Intel Xeon).", "r²SCAN+rVV10 relaxation of a molecule in our DFT code, with the learned potential OrbMol-v2 choosing the steps, 4 runs (2 to 5 atoms): 12 to 40 s each on 16 vCPUs (AMD EPYC).", "r²SCAN+rVV10 single point of a molecule in our DFT code, with a search for lower electronic states, 4 runs (2 to 5 atoms): 37 to 85 s each on 8 vCPUs (AMD EPYC).", "rev-vdW-DF2 single point of a molecule in our DFT code, with a search for lower electronic states, 4 runs (2 to 5 atoms): 21 to 52 s each on 8 vCPUs (AMD EPYC).", "RPBE single point of a molecule in our DFT code, with a search for lower electronic states, 4 runs (2 to 5 atoms): 9 to 27 s each on 8 vCPUs (AMD EPYC).", "HSE06-D3(BJ) single point of a molecule in our DFT code, with a search for lower electronic states, 2 runs (2 atoms): 17 to 23 s each on 8 vCPUs (AMD EPYC).", "ωB97M-V single point of a molecule in our DFT code, with a search for lower electronic states, 2 runs (2 atoms): 60 to 90 s each on 8 vCPUs (AMD EPYC).", "HSE06-D3(BJ) single point in our DFT code, with a search for lower electronic states (115 atoms): 23 s on one H200.", "ωB97M-V single point in our DFT code, with a search for lower electronic states (115 atoms): 60 s on one H200.", "HSE06-D3(BJ) single point of a molecule in our DFT code, with a search for lower electronic states (5 atoms): 15 s on one H200.", "ωB97M-V single point of a molecule in our DFT code, with a search for lower electronic states, 2 runs (5 atoms): 16 to 20 s each on one H200.", "HSE06-D3(BJ) single point of a molecule in our DFT code, with a search for lower electronic states (5 atoms): 12 s on one H100.", "HSE06-D3(BJ) single point in our DFT code, with a search for lower electronic states (115 atoms): 547 s on 16 vCPUs (AMD EPYC).", "ωB97M-V single point in our DFT code, with a search for lower electronic states (115 atoms): 2,744 s on 16 vCPUs (AMD EPYC)."]}